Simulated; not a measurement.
{"formula": "CaAgSn2S4", "space_group": "P2/m", "property": "Bader charges", "method": {"name": "r²SCAN, with Bader's analysis of the density", "program": "our DFT code", "known_error": "In our tests on over 100 crystals, our DFT code's and VASP's mean charges of an element differed by 0.01 e in the median, and by about 0.3 e at most, in perchlorates, where our DFT code's match a calculation with all the electrons."}, "notes": ["Sites are numbered by element in the order of the structure's list, and are given only where an element's atoms differ by 0.05 e or more.", "A Bader charge is not an oxidation state: in a salt it's usually smaller, and in an alloy it also counts how the atoms share the space.", "Our own script averages the atoms' charges, and gives any maximum of the density on a bond between two like atoms of a non-metal or metalloid to those atoms.", "Electrons between the atoms, as in an electride, count as an atom's unless the density has a maximum there.", "The values leave out spin–orbit coupling."], "values": {"mean_charges_e": {"Ag": 0.48, "Ca": 1.5, "Sn": 1.19, "S": -1.09}, "charges_of_unlike_sites_e": {"Sn1": 1.15, "Sn2": 1.23, "S1": -1.15, "S2": -1.03}, "mean_basin_volumes_Å3": {"Ag": 20.1, "Ca": 12.9, "Sn": 20.0, "S": 26.6}}, "structure": {"cell": {"a": 6.877, "b": 3.959, "c": 6.981, "beta": 109.27}, "sites": [["Ag", "1a", 0, 0, 0], ["Ca", "1e", 0.5, 0.5, 0], ["Sn", "1f", 0, 0.5, 0.5], ["Sn", "1g", 0.5, 0, 0.5], ["S", "2m", 0.2595, 0, 0.7519], ["S", "2n", 0.2548, 0.5, 0.2508]], "relaxed_in": "r²SCAN", "starting_structure": "a calculated one from the Alexandria database"}, "ground_state": {"method": "r²SCAN", "program": "our DFT code", "energy_above_hull_meV_per_atom": 96, "magnetic_order": "none"}, "run_times": {"this_property": ["Our DFT code, r²SCAN single point with Bader charges (8 atoms, 480 k-points): 10 s on 16 vCPUs (AMD EPYC)."]}}